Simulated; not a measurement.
{"formula": "Y2Al2GeSi", "space_group": "Amm2", "property": "orbital make-up of the electronic states", "method": {"name": "r²SCAN, with Löwdin's projections of the states", "program": "our DFT code", "known_error": "In our tests on 61 crystals, our DFT code and VASP agreed within 0.05 eV on a centre and 1 point on a share nine times in ten, but another choice of orbitals often changes a share by 10 to 60% of itself, and typically moves a centre by 0.1 eV, or by 0.3 for an early metal's d and 0.7 for a metal's p."}, "notes": ["Our DFT code projects the states on free atoms' orbitals, made orthogonal by Löwdin's method, and our own script averages over energy, so counts and shares are approximate.", "A shell's centre is the mean energy of the middle 80% of its filled states, over all its element's atoms, and its marks are the means around their 10% and 90% points. Its count includes its share of the bonds, so a formally empty shell has one too.", "Energies are from the Fermi level, and states are counted down to −17 eV. A shell may have gaps between its marks, so its centre is a mean and needn't be a level. Weight in a distant band can pull a mark far out, and the centre too.", "Densities of states are of both spins, and are converged to about 5%, except beside narrow peaks and in dips. Those at the Fermi level are averaged over about 0.1 eV, so beside a steep edge they take in its tail.", "The rest of the states lies in shells that aren't named, such as most elements' outer s, or in no orbital, as between the atoms. Most metals' empty p shells aren't projected on, so their neighbours' counts and shares take in part of that weight.", "The d shell of Y is wide enough to take in part of the neighbours' states, so its weight in the filled states and at the Fermi level can be too high."], "values": {"filled_shells": {"Y 4d": {"electrons_per_atom": 2.2, "centre_eV": -2.37, "lower_mark_eV": -7.0, "upper_mark_eV": -0.5}, "Al 3p": {"electrons_per_atom": 2.1, "centre_eV": -3.94, "lower_mark_eV": -9.3, "upper_mark_eV": -1.2}, "Ge 4s": {"electrons_per_atom": 1.3, "centre_eV": -8.79, "lower_mark_eV": -10.6, "upper_mark_eV": -4.0}, "Ge 4p": {"electrons_per_atom": 3.0, "centre_eV": -2.96, "lower_mark_eV": -6.0, "upper_mark_eV": -0.9}, "Si 3p": {"electrons_per_atom": 3.0, "centre_eV": -2.97, "lower_mark_eV": -6.0, "upper_mark_eV": -0.9}}, "states_at_the_fermi_level_per_eV_per_atom": 0.27, "mean_states_per_eV_per_atom_in_ranges_from_the_fermi_level": {"−1.5 to 0 eV": 0.45, "−0.3 to 0 eV": 0.3, "0 to 0.3 eV": 0.23, "0 to 1.5 eV": 0.4}, "shares_at_the_fermi_level_percent": {"Y 4d": 47, "Ge 4p": 14, "Si 3p": 13, "Al 3p": 11, "Ge 4s": 1, "the rest": 12}, "states_at_the_fermi_level_per_eV_per_atom_of_its_element": {"Y 4d": 0.38, "Al 3p": 0.093, "Ge 4s": 0.02, "Ge 4p": 0.23, "Si 3p": 0.22}}, "structure": {"cell": {"a": 5.732, "b": 4.012, "c": 10.401}, "sites": [["Y", "2a", 0, 0, 0], ["Y", "2b", 0.5, 0, 0.3841], ["Al", "4c", 0.2536, 0, 0.6888], ["Ge", "2a", 0, 0, 0.2939], ["Si", "2b", 0.5, 0, 0.0899]], "relaxed_in": "r²SCAN", "starting_structure": "a calculated one from the Open Quantum Materials Database"}, "ground_state": {"method": "r²SCAN", "program": "our DFT code", "energy_above_hull_meV_per_atom": 0, "magnetic_order": "none"}, "notes_on_the_results": {"notes": ["Within 1.5 eV of the Fermi level the density of states, per eV and atom and averaged over about 0.1 eV, is highest (0.75) at −1.45 eV. Within 1.5 eV of the Fermi level it is lowest (0.22) at +0.45 eV."]}, "run_times": {"this_property": ["Our DFT code, r²SCAN single point with density of states (6 atoms, 600 k-points, 3,888-point k-mesh for the density of states): 25 s on 16 vCPUs (AMD EPYC)."]}}